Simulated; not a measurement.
{"material": "ScGa on SiGe(110)", "family": "metallic compounds on silicon and germanium", "design": {"semiconductor": "SiGe", "face": "(110)", "contact": "ScGa"}, "name": "ScGa on SiGe(110)", "semiconductor": "SiGe", "semiconductor_face": "(110)", "contact": "ScGa", "contact_structure": "relaxed from COD 2310243", "contact_space_group": "Cmcm", "spin": "none, so any magnetic order is left out", "terminating_element": null, "segregated_element": null, "method": "Periodic cells of alternating semiconductor and contact, each with two interfaces and its own orientation of the contact, which takes the strain. The learned potential PET-MAD chose each cell's endings and arrangement. Our DFT code then relaxed all but the semiconductor's middle in r²SCAN (PAW, 480 eV). A barrier joins r²SCAN's Fermi level to the bulk's HSE06 band edges through the electrostatic potential in that middle, with spin–orbit coupling in the valence edge. It and the interface energy are means of the cell's two interfaces. The interface energy is against the bulk semiconductor and the strained contact, whose strain energy is the learned potential's, at the chemical potentials given, which are in the middle of any range that is left free, and against the pure element for any added atoms. That with no reservoir has each cell at the potentials that favour it least, of those that the two crystals allow. A relaxation has settled once its forces are under 0.12 eV/Å and the next step promises under 0.03 eV, or once they are under 0.35 eV/Å and two steps have gained under 0.03 eV.", "check_against_measurements": {"summary": "This method failed its comparison with measurements on such contacts. Against published barriers of 12 compound contacts on Si and Ge, half of them sputtered nitrides and most with one reading, it was 0.30 eV off (root mean square). The difference between two contacts was 0.36 eV off, which is worse than the 0.26 eV of predicting none, and had the right sign in only 7 of 18 pairs that differ by 0.2 eV or more. Three of the nitrides, including the worst miss, had an amorphous layer at the interface, which the calculation lacks, but it fails without them too. SiGe and interface energies are unchecked. So these values are this method's, and aren't known to be a real contact's.", "properties": {}}, "notes": ["every interface is clean and at 0 K; the search lets the outer 3 to 4 Å of each crystal mix, which for a reactive metal can take up most or all of the contact, as that may be only 11 Å thick", "the search is short and can miss the lowest arrangement, and the barriers have no image lowering or band bending", "the k-mesh is shifted to leave out the zone's centre, so states at a band's very edge aren't sampled; a negative barrier means that the Fermi level lies in the band, and its size is rough", "VASP supplied the band edges' small steps from the k-mesh to the true extrema, and the spin–orbit shift", "SiGe is an ordered crystal, which stands for the alloy with equal parts"], "caution": "Some of these results are doubtful; see the notes after them.", "electron_barrier_eV": 0.52, "hole_barrier_eV": 0.51, "hse06_band_gap_eV": 1.03, "interface_energy_J_per_m2": -0.14, "interface_energy_with_no_reservoir_J_per_m2": 0.65, "values_are": "means over the cells", "cells_without_a_result": 0, "barrier_standard_error_eV": 0.1, "barrier_standard_error_is": "from these cells' scatter", "chemical_potentials_against_the_elements_eV": {"Si": 0.01, "Ge": 0.01, "Sc": -0.7, "Ga": -0.7}, "cells": [{"contact_face": "(110)", "contact_strains_percent": [1.4, 1.3], "area_angstrom2": 43.5, "formula": "Ga12Ge26Sc18Si26", "electron_barrier_eV": 0.41, "hole_barrier_eV": 0.63, "interface_energy_J_per_m2": -0.29, "rough_electron_barriers_at_the_semiconductors_upper_and_lower_faces_from_the_field_in_its_middle_eV": [0.52, 0.29], "k_mesh": [4, 4, 1], "largest_force_eV_per_angstrom": 0.043, "relaxation_settled": true, "thickest_mixed_layer_angstrom": 1.6, "contact_atoms": 30, "contact_atoms_over_3.6_angstrom_from_the_semiconductors": 20, "structure_from_the_learned_potential": {"lattice_angstrom": [[3.921, 5.545, 0.0], [-3.921, 5.545, 0.0], [-0.018, -3.734, 39.393]], "species": ["Ga", "Ga", "Ga", "Ga", "Sc", "Sc", "Sc", "Sc", "Ge", "Ge", "Si", "Si", "Si", "Si", "Ge", "Ge", "Ge", "Ge", "Si", "Si", "Si", "Si", "Ge", "Ge", "Si", "Si", "Ge", "Ge", "Si", "Si", "Ge", "Ge", "Si", "Si", "Ge", "Ge", "Si", "Si", "Ge", "Ge", "Si", "Si", "Ge", "Ge", "Si", "Si", "Ge", "Ge", "Ge", "Ge", "Si", "Si", "Ge", "Ge", "Si", "Si", "Sc", "Sc", "Ge", "Ge", "Si", "Si", "Sc", "Sc", "Sc", "Sc", "Ga", "Ga", "Ga", "Ga", "Sc", "Sc", "Sc", "Sc", "Ga", "Ga", "Ga", "Ga", "Sc", "Sc", "Sc", "Sc"], "cartesian_positions_angstrom": [[0.007, 8.221, -15.769], [0.007, 2.677, -15.769], [1.968, 6.641, -15.262], [-1.952, 6.641, -15.262], [-1.954, 4.004, -14.193], [1.967, 4.004, -14.193], [0.008, 1.329, -13.206], [0.009, 6.874, -13.206], [0.008, 9.826, -11.972], [0.008, 4.282, -11.972], [1.969, 8.32, -11.741], [-1.952, 8.32, -11.741], [0.01, 5.512, -9.876], [0.01, 11.057, -9.876], [1.972, 6.93, -9.784], [-1.949, 6.93, -9.784], [0.006, 9.703, -7.868], [0.006, 4.158, -7.868], [-1.956, 8.32, -7.827], [-1.956, 2.776, -7.827], [-3.919, 5.541, -5.894], [0.002, 5.541, -5.894], [-1.957, 6.927, -5.875], [1.964, 6.927, -5.875], [-1.96, 8.317, -3.921], [-1.96, 2.772, -3.921], [0.0, 9.703, -3.921], [0.0, 4.158, -3.921], [0.0, 0.0, -1.96], [0.0, 5.545, -1.96], [-1.96, 6.931, -1.96], [1.96, 6.931, -1.96], [-1.96, 8.317, 0.0], [-1.96, 2.772, 0.0], [0.0, 9.703, 0.0], [0.0, 4.158, 0.0], [-3.921, 5.545, 1.96], [0.0, 5.545, 1.96], [-1.96, 6.931, 1.96], [1.96, 6.931, 1.96], [1.96, 2.772, 3.921], [-1.96, 2.772, 3.921], [0.0, 9.703, 3.921], [0.0, 4.158, 3.921], [-3.924, 5.538, 5.904], [-0.003, 5.538, 5.904], [-1.962, 6.925, 5.87], [1.958, 6.925, 5.87], [-0.005, 4.128, 7.872], [-0.005, 9.672, 7.872], [-1.966, 8.274, 7.852], [1.954, 8.274, 7.852], [1.957, 6.967, 9.864], [-1.964, 6.967, 9.864], [-0.005, 11.04, 9.938], [-0.005, 5.495, 9.938], [-0.008, 2.822, 11.442], [-0.008, 8.366, 11.443], [-0.005, 0.013, 12.459], [-0.005, 5.558, 12.459], [-1.969, 4.045, 13.104], [1.952, 4.045, 13.104], [-1.967, 6.937, 14.006], [1.954, 6.937, 14.006], [-0.011, 4.186, 15.096], [-0.011, 9.731, 15.096], [-0.008, 7.036, 16.09], [-0.009, 1.491, 16.09], [1.952, 5.517, 16.711], [-1.969, 5.517, 16.711], [1.953, 2.798, 17.753], [-1.968, 2.798, 17.753], [-0.009, 0.149, 18.793], [-0.009, 5.694, 18.793], [-0.009, 8.535, 19.844], [-0.009, 2.99, 19.844], [1.952, 6.997, 20.421], [-1.969, 6.997, 20.421], [1.952, 4.291, 21.5], [-1.969, 4.291, 21.5], [-0.01, 1.63, 22.51], [-0.01, 7.175, 22.51]]}, "structure_relaxed_in_r2scan": {"lattice_angstrom": [[3.921, 5.545, 0.0], [-3.921, 5.545, 0.0], [-0.014, -3.79, 39.338]], "species": ["Ga", "Ga", "Ga", "Ga", "Sc", "Sc", "Sc", "Sc", "Ge", "Ge", "Si", "Si", "Si", "Si", "Ge", "Ge", "Ge", "Ge", "Si", "Si", "Si", "Si", "Ge", "Ge", "Si", "Si", "Ge", "Ge", "Si", "Si", "Ge", "Ge", "Si", "Si", "Ge", "Ge", "Si", "Si", "Ge", "Ge", "Si", "Si", "Ge", "Ge", "Si", "Si", "Ge", "Ge", "Ge", "Ge", "Si", "Si", "Ge", "Ge", "Si", "Si", "Sc", "Sc", "Ge", "Ge", "Si", "Si", "Sc", "Sc", "Sc", "Sc", "Ga", "Ga", "Ga", "Ga", "Sc", "Sc", "Sc", "Sc", "Ga", "Ga", "Ga", "Ga", "Sc", "Sc", "Sc", "Sc"], "cartesian_positions_angstrom": [[0.005, 8.228, -15.7], [0.005, 2.684, -15.7], [1.965, 6.642, -15.192], [-1.956, 6.642, -15.192], [-1.956, 4.007, -14.127], [1.965, 4.007, -14.127], [0.005, 1.346, -13.138], [0.005, 6.89, -13.138], [0.004, 9.832, -11.945], [0.004, 4.288, -11.945], [1.964, 8.353, -11.691], [-1.956, 8.353, -11.691], [0.003, 5.502, -9.844], [0.003, 11.046, -9.844], [1.963, 6.913, -9.775], [-1.957, 6.913, -9.775], [0.002, 9.696, -7.849], [0.002, 4.151, -7.849], [-1.958, 8.311, -7.823], [-1.958, 2.767, -7.823], [-3.919, 5.537, -5.886], [0.001, 5.537, -5.886], [-1.959, 6.929, -5.873], [1.962, 6.929, -5.873], [-1.96, 8.317, -3.921], [-1.96, 2.772, -3.921], [0.0, 9.703, -3.921], [0.0, 4.158, -3.921], [0.0, 0.0, -1.96], [0.0, 5.545, -1.96], [-1.96, 6.931, -1.96], [1.96, 6.931, -1.96], [-1.96, 8.317, 0.0], [-1.96, 2.772, 0.0], [0.0, 9.703, 0.0], [0.0, 4.158, 0.0], [-3.921, 5.545, 1.96], [0.0, 5.545, 1.96], [-1.96, 6.931, 1.96], [1.96, 6.931, 1.96], [1.96, 2.772, 3.921], [-1.96, 2.772, 3.921], [0.0, 9.703, 3.921], [0.0, 4.158, 3.921], [-3.923, 5.559, 5.897], [-0.002, 5.559, 5.897], [-1.962, 6.948, 5.864], [1.958, 6.948, 5.865], [-0.004, 4.177, 7.88], [-0.004, 9.721, 7.88], [-1.964, 8.327, 7.814], [1.956, 8.327, 7.814], [1.954, 7.048, 9.814], [-1.967, 7.048, 9.814], [-0.006, 11.133, 9.915], [-0.006, 5.588, 9.915], [-0.007, 2.683, 11.515], [-0.007, 8.228, 11.515], [-0.007, -0.099, 12.411], [-0.007, 5.445, 12.411], [-1.968, 3.931, 13.096], [1.953, 3.931, 13.096], [-1.968, 6.84, 14.026], [1.952, 6.84, 14.026], [-0.008, 4.112, 15.04], [-0.008, 9.656, 15.04], [-0.008, 6.941, 16.083], [-0.008, 1.396, 16.083], [1.952, 5.454, 16.744], [-1.969, 5.454, 16.744], [1.952, 2.719, 17.768], [-1.969, 2.719, 17.768], [-0.009, 0.108, 18.788], [-0.009, 5.652, 18.788], [-0.009, 8.486, 19.85], [-0.009, 2.942, 19.85], [1.951, 6.969, 20.445], [-1.969, 6.969, 20.445], [1.951, 4.255, 21.557], [-1.969, 4.255, 21.557], [-0.009, 1.578, 22.509], [-0.009, 7.122, 22.509]]}}, {"contact_face": "(010)", "contact_strains_percent": [5.9, -1.7], "area_angstrom2": 65.2, "formula": "Ga16Ge38Sc26Si38", "electron_barrier_eV": 0.45, "hole_barrier_eV": 0.59, "interface_energy_J_per_m2": -0.22, "k_mesh": [6, 2, 1], "largest_force_eV_per_angstrom": 0.118, "relaxation_settled": true, "thickest_mixed_layer_angstrom": 2.3, "contact_atoms": 42, "contact_atoms_over_3.6_angstrom_from_the_semiconductors": 22, "structure_from_the_learned_potential": {"lattice_angstrom": [[0.0, 5.545, 0.0], [-11.762, 0.0, 0.0], [0.918, 2.593, 37.609]], "species": ["Ga", "Ga", "Ga", "Ga", "Sc", "Sc", "Sc", "Sc", "Si", "Ge", "Si", "Sc", "Sc", "Si", "Sc", "Ge", "Sc", "Sc", "Si", "Si", "Ge", "Si", "Ge", "Ge", "Ge", "Si", "Ge", "Si", "Si", "Ge", "Si", "Si", "Si", "Ge", "Ge", "Ge", "Si", "Si", "Si", "Ge", "Ge", "Ge", "Si", "Si", "Si", "Ge", "Ge", "Ge", "Si", "Si", "Si", "Ge", "Ge", "Ge", "Si", "Si", "Si", "Ge", "Ge", "Ge", "Si", "Si", "Si", "Ge", "Ge", "Ge", "Si", "Si", "Si", "Ge", "Ge", "Ge", "Ge", "Si", "Ge", "Si", "Ge", "Si", "Si", "Ge", "Ge", "Ge", "Si", "Sc", "Si", "Si", "Ge", "Ge", "Si", "Ge", "Sc", "Sc", "Sc", "Sc", "Sc", "Sc", "Sc", "Sc", "Ga", "Ga", "Ga", "Ga", "Ga", "Ga", "Ga", "Ga", "Sc", "Sc", "Sc", "Sc", "Sc", "Sc", "Sc", "Sc", "Ga", "Ga", "Ga", "Ga"], "cartesian_positions_angstrom": [[-8.648, 2.117, -15.414], [-2.844, 2.05, -15.372], [-5.678, 4.832, -15.358], [-11.65, 4.854, -15.166], [-5.658, 2.038, -14.837], [-8.457, 4.873, -14.798], [-2.862, 4.824, -14.722], [-11.75, 2.031, -14.686], [-7.812, 1.452, -13.13], [-9.748, 3.078, -13.066], [-0.802, 0.198, -12.794], [-3.117, 1.823, -12.487], [-5.726, 5.173, -12.378], [-5.816, 2.471, -12.103], [-9.942, 0.159, -12.028], [-2.917, 4.505, -11.994], [-0.296, 3.145, -11.538], [-8.168, 2.948, -10.794], [-7.92, 5.543, -9.993], [-3.751, 5.518, -9.925], [-5.82, 1.312, -9.903], [-0.083, 5.366, -9.844], [-1.87, 1.483, -9.851], [-10.051, 1.4, -9.658], [-7.841, 4.195, -7.926], [-5.858, 2.783, -7.945], [-3.872, 4.15, -7.913], [-1.94, 2.74, -7.825], [-9.825, 2.798, -7.772], [-0.025, 4.163, -7.767], [-0.004, 0.022, -5.849], [-7.821, -0.01, -5.911], [-3.928, -0.018, -5.918], [-1.976, 1.378, -5.864], [-9.781, 1.369, -5.851], [-5.871, 1.404, -5.93], [-9.802, 2.772, -3.921], [-5.881, 2.772, -3.921], [-1.96, 2.772, -3.921], [0.0, 4.158, -3.921], [-7.841, 4.158, -3.921], [-3.921, 4.158, -3.921], [-7.841, 0.0, -1.96], [-3.921, 0.0, -1.96], [0.0, 0.0, -1.96], [-9.802, 1.386, -1.96], [-5.881, 1.386, -1.96], [-1.96, 1.386, -1.96], [-5.881, 2.772, 0.0], [-1.96, 2.772, 0.0], [-9.802, 2.772, 0.0], [-7.841, 4.158, 0.0], [-3.921, 4.158, 0.0], [0.0, 4.158, 0.0], [-3.921, 0.0, 1.96], [0.0, 0.0, 1.96], [-7.841, 0.0, 1.96], [-5.881, 1.386, 1.96], [-1.96, 1.386, 1.96], [-9.802, 1.386, 1.96], [-1.96, 2.772, 3.921], [-9.802, 2.772, 3.921], [-5.881, 2.772, 3.921], [-3.921, 4.158, 3.921], [0.0, 4.158, 3.921], [-7.841, 4.158, 3.921], [0.03, 0.016, 5.864], [-7.845, -0.013, 5.938], [-3.958, 0.018, 5.838], [-1.948, 1.332, 5.825], [-9.784, 1.426, 5.941], [-5.92, 1.404, 5.912], [-3.936, 4.061, 7.672], [-1.929, 2.733, 7.744], [-11.8, 4.321, 7.878], [-9.826, 2.891, 7.909], [-7.825, 4.212, 7.977], [-5.898, 2.729, 7.94], [-3.912, 5.284, 9.689], [-2.138, 1.321, 9.762], [-9.619, 1.653, 9.976], [-5.783, 1.295, 9.942], [-7.823, 5.538, 10.071], [-0.396, 3.289, 10.259], [-11.622, 0.4, 10.521], [-3.199, 3.438, 10.952], [-4.852, 2.073, 12.219], [-7.754, 4.654, 12.268], [-10.741, 1.886, 12.301], [-1.798, 4.559, 12.516], [-7.833, 1.887, 12.508], [-4.826, 4.837, 12.708], [-10.668, 4.651, 12.792], [-1.79, 1.777, 12.809], [-7.768, 4.702, 14.964], [-4.819, 1.927, 15.008], [-10.668, 1.862, 15.068], [-1.873, 4.644, 15.154], [-7.768, 1.916, 15.547], [-4.825, 4.698, 15.576], [-10.673, 4.644, 15.663], [-1.858, 1.875, 15.661], [-0.379, 3.267, 17.264], [-9.199, 0.521, 17.234], [-6.311, 3.301, 17.16], [-3.371, 0.504, 17.225], [-0.38, 0.505, 17.867], [-9.202, 3.291, 17.864], [-6.3, 0.529, 17.796], [-3.374, 3.269, 17.79], [-0.406, 3.286, 20.105], [-9.269, 0.522, 20.121], [-6.252, 3.282, 20.025], [-3.342, 0.499, 20.058], [-0.411, 0.52, 20.738], [-9.252, 3.274, 20.785], [-6.245, 0.526, 20.634], [-3.333, 3.258, 20.605]]}, "structure_relaxed_in_r2scan": {"lattice_angstrom": [[0.0, 5.545, 0.0], [-11.762, 0.0, 0.0], [0.892, 2.612, 37.598]], "species": ["Ga", "Ga", "Ga", "Ga", "Sc", "Sc", "Sc", "Sc", "Si", "Ge", "Si", "Sc", "Sc", "Si", "Sc", "Ge", "Sc", "Sc", "Si", "Si", "Ge", "Si", "Ge", "Ge", "Ge", "Si", "Ge", "Si", "Si", "Ge", "Si", "Si", "Si", "Ge", "Ge", "Ge", "Si", "Si", "Si", "Ge", "Ge", "Ge", "Si", "Si", "Si", "Ge", "Ge", "Ge", "Si", "Si", "Si", "Ge", "Ge", "Ge", "Si", "Si", "Si", "Ge", "Ge", "Ge", "Si", "Si", "Si", "Ge", "Ge", "Ge", "Si", "Si", "Si", "Ge", "Ge", "Ge", "Ge", "Si", "Ge", "Si", "Ge", "Si", "Si", "Ge", "Ge", "Ge", "Si", "Sc", "Si", "Si", "Ge", "Ge", "Si", "Ge", "Sc", "Sc", "Sc", "Sc", "Sc", "Sc", "Sc", "Sc", "Ga", "Ga", "Ga", "Ga", "Ga", "Ga", "Ga", "Ga", "Sc", "Sc", "Sc", "Sc", "Sc", "Sc", "Sc", "Sc", "Ga", "Ga", "Ga", "Ga"], "cartesian_positions_angstrom": [[-8.624, 2.095, -15.434], [-2.844, 2.054, -15.341], [-5.665, 4.837, -15.337], [-11.593, 4.826, -15.148], [-5.678, 2.027, -14.835], [-8.42, 4.873, -14.801], [-2.819, 4.834, -14.728], [-11.765, 2.001, -14.69], [-7.855, 1.452, -13.137], [-9.78, 3.148, -13.088], [-0.817, 0.171, -12.824], [-3.132, 1.814, -12.484], [-5.716, 5.178, -12.343], [-5.871, 2.478, -12.113], [-9.963, 0.188, -12.037], [-2.905, 4.493, -11.997], [-0.322, 3.19, -11.595], [-8.238, 2.958, -10.802], [-7.978, 5.561, -9.973], [-3.74, 5.546, -9.931], [-5.867, 1.322, -9.892], [-0.056, 5.311, -9.794], [-1.814, 1.458, -9.857], [-10.085, 1.408, -9.646], [-7.832, 4.209, -7.915], [-5.853, 2.79, -7.934], [-3.865, 4.16, -7.927], [-1.929, 2.741, -7.831], [-9.816, 2.801, -7.752], [-0.014, 4.159, -7.721], [-0.006, 0.029, -5.83], [-7.816, -0.006, -5.893], [-3.925, -0.02, -5.919], [-1.982, 1.382, -5.869], [-9.777, 1.367, -5.846], [-5.866, 1.404, -5.928], [-9.802, 2.772, -3.921], [-5.881, 2.772, -3.921], [-1.96, 2.772, -3.921], [0.0, 4.158, -3.921], [-7.841, 4.158, -3.921], [-3.921, 4.158, -3.921], [-7.841, 0.0, -1.96], [-3.921, 0.0, -1.96], [0.0, 0.0, -1.96], [-9.802, 1.386, -1.96], [-5.881, 1.386, -1.96], [-1.96, 1.386, -1.96], [-5.881, 2.772, 0.0], [-1.96, 2.772, 0.0], [-9.802, 2.772, 0.0], [-7.841, 4.158, 0.0], [-3.921, 4.158, 0.0], [0.0, 4.158, 0.0], [-3.921, 0.0, 1.96], [0.0, 0.0, 1.96], [-7.841, 0.0, 1.96], [-5.881, 1.386, 1.96], [-1.96, 1.386, 1.96], [-9.802, 1.386, 1.96], [-1.96, 2.772, 3.921], [-9.802, 2.772, 3.921], [-5.881, 2.772, 3.921], [-3.921, 4.158, 3.921], [0.0, 4.158, 3.921], [-7.841, 4.158, 3.921], [0.02, 0.007, 5.865], [-7.837, -0.008, 5.926], [-3.948, 0.018, 5.836], [-1.948, 1.346, 5.842], [-9.784, 1.412, 5.925], [-5.912, 1.4, 5.907], [-3.927, 4.077, 7.684], [-1.926, 2.74, 7.765], [-11.782, 4.308, 7.874], [-9.82, 2.855, 7.875], [-7.837, 4.211, 7.96], [-5.894, 2.743, 7.922], [-3.912, 5.292, 9.707], [-2.058, 1.229, 9.754], [-9.663, 1.659, 9.972], [-5.795, 1.311, 9.924], [-7.853, 5.57, 10.03], [-0.388, 3.247, 10.253], [-11.63, 0.348, 10.58], [-3.119, 3.444, 10.908], [-4.83, 2.121, 12.195], [-7.785, 4.666, 12.238], [-10.781, 1.833, 12.365], [-1.8, 4.538, 12.544], [-7.871, 1.913, 12.437], [-4.807, 4.853, 12.694], [-10.714, 4.609, 12.847], [-1.763, 1.768, 12.8], [-7.785, 4.718, 14.938], [-4.8, 1.945, 14.993], [-10.679, 1.864, 15.084], [-1.843, 4.656, 15.156], [-7.765, 1.93, 15.502], [-4.815, 4.709, 15.555], [-10.679, 4.652, 15.674], [-1.87, 1.88, 15.66], [-0.379, 3.265, 17.28], [-9.186, 0.524, 17.219], [-6.309, 3.3, 17.125], [-3.371, 0.514, 17.234], [-0.393, 0.498, 17.884], [-9.189, 3.288, 17.867], [-6.301, 0.529, 17.785], [-3.36, 3.295, 17.785], [-0.397, 3.3, 20.098], [-9.262, 0.51, 20.097], [-6.26, 3.288, 20.004], [-3.368, 0.521, 20.058], [-0.418, 0.536, 20.749], [-9.255, 3.267, 20.742], [-6.259, 0.532, 20.601], [-3.338, 3.286, 20.595]]}}, {"contact_face": "(110)", "contact_strains_percent": [1.4, 1.3], "area_angstrom2": 65.2, "formula": "Ga18Ge40Sc26Si42", "electron_barrier_eV": 0.72, "hole_barrier_eV": 0.31, "interface_energy_J_per_m2": 0.1, "rough_electron_barriers_at_the_semiconductors_upper_and_lower_faces_from_the_field_in_its_middle_eV": [0.77, 0.67], "k_mesh": [4, 4, 1], "largest_force_eV_per_angstrom": 0.063, "relaxation_settled": true, "thickest_mixed_layer_angstrom": 2.0, "contact_atoms": 44, "contact_atoms_over_3.6_angstrom_from_the_semiconductors": 30, "structure_from_the_learned_potential": {"lattice_angstrom": [[3.921, 5.545, 0.0], [-7.841, 5.545, 0.0], [3.725, -1.977, 40.172]], "species": ["Ga", "Ga", "Ga", "Ga", "Ga", "Ga", "Sc", "Sc", "Sc", "Sc", "Sc", "Sc", "Si", "Ge", "Si", "Ge", "Ge", "Si", "Sc", "Sc", "Si", "Ge", "Ge", "Si", "Si", "Ge", "Si", "Ge", "Si", "Si", "Ge", "Si", "Ge", "Si", "Si", "Ge", "Ge", "Si", "Si", "Si", "Ge", "Ge", "Ge", "Si", "Si", "Si", "Ge", "Ge", "Ge", "Si", "Si", "Si", "Ge", "Ge", "Ge", "Si", "Si", "Si", "Ge", "Ge", "Ge", "Si", "Si", "Si", "Ge", "Ge", "Ge", "Si", "Si", "Si", "Ge", "Ge", "Ge", "Si", "Si", "Si", "Ge", "Ge", "Ge", "Si", "Ge", "Ge", "Ge", "Si", "Si", "Ge", "Si", "Si", "Ge", "Si", "Ge", "Si", "Si", "Ge", "Si", "Ge", "Sc", "Sc", "Sc", "Sc", "Sc", "Sc", "Ga", "Ga", "Ga", "Ga", "Ga", "Ga", "Sc", "Sc", "Sc", "Sc", "Sc", "Sc", "Ga", "Ga", "Ga", "Ga", "Ga", "Ga", "Sc", "Sc", "Sc", "Sc", "Sc", "Sc"], "cartesian_positions_angstrom": [[-1.396, 6.15, -17.813], [-0.066, 2.436, -17.809], [-2.696, 9.843, -17.766], [-3.483, 7.478, -17.186], [3.067, 5.664, -17.177], [-2.151, 3.763, -17.178], [0.538, 4.759, -16.261], [-0.792, 8.466, -16.192], [-6.007, 6.562, -16.149], [-2.736, 5.587, -15.125], [-3.95, 9.447, -15.065], [-1.319, 2.014, -14.953], [0.051, 6.671, -14.33], [1.417, 3.042, -14.312], [-5.223, 4.813, -14.142], [-2.064, 7.774, -13.701], [-0.673, 4.457, -13.592], [-7.155, 6.112, -13.426], [1.872, 5.402, -12.585], [-4.772, 7.243, -12.456], [-1.826, 2.638, -11.952], [-3.72, 4.299, -11.915], [-3.731, 9.756, -11.671], [-1.74, 8.493, -11.494], [0.258, 3.615, -11.412], [-5.962, 7.113, -9.933], [-3.952, 5.645, -9.892], [1.904, 6.88, -9.836], [0.012, 5.396, -9.842], [-3.906, 11.147, -9.746], [-1.9, 6.882, -9.742], [-1.977, 2.777, -7.899], [-3.921, 4.201, -7.91], [-5.859, 8.293, -7.855], [-1.935, 8.323, -7.823], [-3.915, 9.695, -7.831], [0.022, 4.123, -7.816], [-3.911, 5.542, -5.901], [-7.843, 5.548, -5.881], [-0.003, 5.538, -5.879], [-1.95, 6.933, -5.869], [-5.872, 6.923, -5.883], [1.95, 6.939, -5.907], [-1.96, 8.317, -3.921], [-5.881, 8.317, -3.921], [-1.96, 2.772, -3.921], [-3.921, 4.158, -3.921], [-3.921, 9.703, -3.921], [0.0, 4.158, -3.921], [-3.921, 5.545, -1.96], [0.0, 0.0, -1.96], [0.0, 5.545, -1.96], [-1.96, 6.931, -1.96], [-5.881, 6.931, -1.96], [1.96, 6.931, -1.96], [-1.96, 8.317, 0.0], [-5.881, 8.317, 0.0], [-1.96, 2.772, 0.0], [-3.921, 4.158, 0.0], [-3.921, 9.703, 0.0], [0.0, 4.158, 0.0], [-3.921, 5.545, 1.96], [-7.841, 5.545, 1.96], [0.0, 5.545, 1.96], [-1.96, 6.931, 1.96], [-5.881, 6.931, 1.96], [1.96, 6.931, 1.96], [-1.96, 8.317, 3.921], [1.96, 2.772, 3.921], [-1.96, 2.772, 3.921], [-3.921, 4.158, 3.921], [-3.921, 9.703, 3.921], [0.0, 4.158, 3.921], [-3.952, 5.556, 5.888], [-7.83, 5.519, 5.883], [0.01, 5.538, 5.914], [-1.962, 6.923, 5.925], [-5.901, 6.953, 5.908], [1.977, 6.907, 5.817], [-1.963, 2.904, 7.618], [-3.896, 9.623, 7.813], [-3.971, 4.146, 7.824], [0.021, 4.196, 7.935], [-5.892, 8.287, 7.931], [-1.956, 8.218, 7.977], [-2.031, 1.452, 9.421], [3.821, 5.571, 9.666], [-3.868, 5.421, 9.85], [-5.852, 6.818, 9.874], [-0.062, 5.65, 9.917], [-2.062, 7.053, 10.14], [-1.984, 2.628, 11.47], [-4.661, 9.986, 11.582], [-3.939, 4.065, 11.837], [-5.24, 7.749, 12.029], [1.199, 5.784, 12.154], [-1.324, 4.979, 12.7], [-2.572, 8.574, 12.669], [0.066, 1.297, 12.82], [-4.419, 5.924, 13.903], [-3.192, 2.296, 13.952], [2.048, 4.017, 14.056], [-1.786, 6.862, 14.804], [-6.951, 5.022, 14.902], [-0.486, 3.186, 14.926], [2.676, 6.369, 15.492], [-3.824, 8.213, 15.514], [-2.543, 4.53, 15.541], [-6.419, 7.306, 16.571], [0.102, 5.479, 16.572], [-5.11, 3.59, 16.564], [-3.027, 6.432, 17.596], [-4.339, 10.12, 17.581], [-1.73, 2.724, 17.603], [-5.583, 5.518, 18.646], [0.954, 3.681, 18.655], [-0.37, 7.366, 18.651], [-2.462, 8.707, 19.244], [0.156, 1.318, 19.233], [-1.154, 5.006, 19.249], [-5.007, 7.803, 20.297], [1.517, 5.977, 20.299], [-3.697, 4.098, 20.293], [-1.62, 6.929, 21.339], [-6.852, 5.077, 21.313], [-0.318, 3.22, 21.339]]}, "structure_relaxed_in_r2scan": {"lattice_angstrom": [[3.921, 5.545, 0.0], [-7.841, 5.545, 0.0], [3.765, -1.96, 40.135]], "species": ["Ga", "Ga", "Ga", "Ga", "Ga", "Ga", "Sc", "Sc", "Sc", "Sc", "Sc", "Sc", "Si", "Ge", "Si", "Ge", "Ge", "Si", "Sc", "Sc", "Si", "Ge", "Ge", "Si", "Si", "Ge", "Si", "Ge", "Si", "Si", "Ge", "Si", "Ge", "Si", "Si", "Ge", "Ge", "Si", "Si", "Si", "Ge", "Ge", "Ge", "Si", "Si", "Si", "Ge", "Ge", "Ge", "Si", "Si", "Si", "Ge", "Ge", "Ge", "Si", "Si", "Si", "Ge", "Ge", "Ge", "Si", "Si", "Si", "Ge", "Ge", "Ge", "Si", "Si", "Si", "Ge", "Ge", "Ge", "Si", "Si", "Si", "Ge", "Ge", "Ge", "Si", "Ge", "Ge", "Ge", "Si", "Si", "Ge", "Si", "Si", "Ge", "Si", "Ge", "Si", "Si", "Ge", "Si", "Ge", "Sc", "Sc", "Sc", "Sc", "Sc", "Sc", "Ga", "Ga", "Ga", "Ga", "Ga", "Ga", "Sc", "Sc", "Sc", "Sc", "Sc", "Sc", "Ga", "Ga", "Ga", "Ga", "Ga", "Ga", "Sc", "Sc", "Sc", "Sc", "Sc", "Sc"], "cartesian_positions_angstrom": [[-1.415, 6.142, -17.811], [-0.103, 2.442, -17.791], [-2.725, 9.855, -17.768], [-3.482, 7.482, -17.178], [3.058, 5.672, -17.149], [-2.172, 3.768, -17.156], [0.526, 4.752, -16.222], [-0.82, 8.481, -16.209], [-6.014, 6.544, -16.158], [-2.742, 5.628, -15.147], [-3.929, 9.447, -15.049], [-1.304, 2.035, -14.942], [0.085, 6.71, -14.385], [1.409, 3.008, -14.305], [-5.206, 4.822, -14.154], [-2.025, 7.769, -13.676], [-0.669, 4.527, -13.593], [-7.142, 6.11, -13.431], [1.898, 5.388, -12.62], [-4.797, 7.221, -12.424], [-1.836, 2.662, -11.964], [-3.709, 4.28, -11.829], [-3.739, 9.731, -11.677], [-1.734, 8.494, -11.474], [0.234, 3.677, -11.425], [-5.94, 7.081, -9.912], [-3.932, 5.623, -9.818], [1.909, 6.897, -9.848], [0.003, 5.421, -9.812], [-3.908, 11.142, -9.749], [-1.905, 6.89, -9.724], [-1.969, 2.764, -7.884], [-3.915, 4.178, -7.869], [-5.864, 8.291, -7.85], [-1.942, 8.323, -7.815], [-3.923, 9.694, -7.836], [0.018, 4.124, -7.809], [-3.915, 5.549, -5.888], [-7.842, 5.543, -5.883], [-0.005, 5.539, -5.874], [-1.954, 6.936, -5.865], [-5.877, 6.928, -5.883], [1.952, 6.931, -5.899], [-1.96, 8.317, -3.921], [-5.881, 8.317, -3.921], [-1.96, 2.772, -3.921], [-3.921, 4.158, -3.921], [-3.921, 9.703, -3.921], [0.0, 4.158, -3.921], [-3.921, 5.545, -1.96], [0.0, 0.0, -1.96], [0.0, 5.545, -1.96], [-1.96, 6.931, -1.96], [-5.881, 6.931, -1.96], [1.96, 6.931, -1.96], [-1.96, 8.317, 0.0], [-5.881, 8.317, 0.0], [-1.96, 2.772, 0.0], [-3.921, 4.158, 0.0], [-3.921, 9.703, 0.0], [0.0, 4.158, 0.0], [-3.921, 5.545, 1.96], [-7.841, 5.545, 1.96], [0.0, 5.545, 1.96], [-1.96, 6.931, 1.96], [-5.881, 6.931, 1.96], [1.96, 6.931, 1.96], [-1.96, 8.317, 3.921], [1.96, 2.772, 3.921], [-1.96, 2.772, 3.921], [-3.921, 4.158, 3.921], [-3.921, 9.703, 3.921], [0.0, 4.158, 3.921], [-3.948, 5.548, 5.881], [-7.831, 5.518, 5.882], [0.006, 5.536, 5.913], [-1.966, 6.919, 5.922], [-5.897, 6.942, 5.896], [1.974, 6.903, 5.816], [-1.96, 2.88, 7.625], [-3.894, 9.615, 7.807], [-3.962, 4.141, 7.816], [0.018, 4.178, 7.922], [-5.89, 8.28, 7.905], [-1.948, 8.216, 7.963], [-2.034, 1.419, 9.431], [3.833, 5.56, 9.669], [-3.858, 5.427, 9.825], [-5.84, 6.818, 9.849], [-0.072, 5.637, 9.89], [-2.066, 7.06, 10.144], [-2.015, 2.639, 11.464], [-4.697, 10.002, 11.611], [-3.953, 4.107, 11.861], [-5.239, 7.751, 12.009], [1.182, 5.829, 12.168], [-1.346, 4.997, 12.69], [-2.566, 8.545, 12.657], [0.042, 1.331, 12.822], [-4.435, 5.929, 13.922], [-3.206, 2.32, 13.968], [2.048, 4.027, 14.068], [-1.783, 6.874, 14.83], [-6.949, 5.036, 14.889], [-0.494, 3.203, 14.903], [2.678, 6.384, 15.474], [-3.826, 8.225, 15.489], [-2.531, 4.536, 15.541], [-6.425, 7.332, 16.559], [0.096, 5.486, 16.581], [-5.101, 3.595, 16.559], [-3.027, 6.454, 17.583], [-4.337, 10.139, 17.556], [-1.721, 2.726, 17.601], [-5.577, 5.537, 18.627], [0.959, 3.698, 18.643], [-0.36, 7.382, 18.654], [-2.446, 8.726, 19.216], [0.168, 1.322, 19.213], [-1.144, 5.021, 19.234], [-4.997, 7.813, 20.278], [1.537, 5.98, 20.285], [-3.695, 4.125, 20.275], [-1.617, 6.962, 21.331], [-6.831, 5.083, 21.294], [-0.291, 3.226, 21.304]]}}], "notes_on_the_results": {"notes": ["in all of its cells the two crystals have mixed, so the interface isn't abrupt: the barrier there is that of the mixed layer found, and not of the contact's own crystal and face, and the interface energy includes the heat of that reaction, as far as this thin cell and short search let it go", "the search could add or remove atoms at the chemical potentials given, as if from a reservoir, and the interface energy includes what that gained; had the two crystals been their only source, with pure elements left over, the same cells would give 0.65 J/m², or less if those elements reacted in turn"]}, "run_times": ["structure search with the learned potential PET-MAD, 4 runs (82 to 161 atoms): 366 to 912 s each on 16 vCPUs (AMD EPYC).", "r²SCAN relaxation in our DFT code, 3 runs (82 to 126 atoms): 54 to 92 s each on 16 vCPUs (AMD EPYC).", "r²SCAN single point in our DFT code (82 atoms): 167 s on 16 vCPUs (AMD EPYC).", "r²SCAN single point in our DFT code, 2 runs (118 to 126 atoms): 110 to 155 s each on 16 vCPUs (AMD EPYC, Intel Xeon)."]}